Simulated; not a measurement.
{"formula": "ScCoGa", "space_group": "C2/m", "property": "magnetocrystalline anisotropy and orbital moments", "method": {"name": "r²SCAN with spin–orbit coupling, in the projected form, by second variation, summed by tetrahedra", "program": "dft", "known_error": "On 20 ferromagnetic metals in our tests, given their measured structures and orders, it had the measured easy direction for 16 and the anisotropy constant within a factor of two for 10, but another order can reverse its sign. r²SCAN has no unique form for spins that can tilt. On 60 random magnets with small cells, in the DFT code but with smearing, older PAW data and coarser k-meshes, the spin–orbit part in its multicollinear form, which we trust less, differed from the projected form's by a median of 21%, and had the other sign for 6. In the projected form, second variation came within 10% of self-consistent runs for 56 of the 58 of those that had both."}, "notes": ["The anisotropy is for 0 K, and includes the dipolar energy. We haven't tested the orbital moments against measurements.", "The remaining notes are on the crystal's structure and ground state.", "r²SCAN puts the magnetic metals Cr, Fe and Co too low in energy beside many of their compounds, so one that has been made can seem unstable, most of all where that element is among its competing phases.", "r²SCAN can give a metal moments that are too large, or that the real one lacks, and can choose the wrong order."], "caution": "The crystal's structure or ground state is in some doubt; see the notes after the results.", "structure": {"cell": {"a": 9.318, "b": 4.109, "c": 6.514, "beta": 130.32}, "sites": [["Sc", "4i", 0.0597, 0, 0.3121], ["Co", "4i", 0.355, 0, 0.3054], ["Ga", "4i", 0.324, 0, 0.8929]], "relaxed_in": "r²SCAN", "starting_structure": "a guess, made by putting other elements into another crystal's structure, and relaxing or resizing it with learned potentials"}, "values": {"anisotropy_constant_MJ_per_m3": 0.16, "anisotropy_energy_meV_per_magnetic_atom": 0.046, "easy_axis": "[3 0 −2]", "hard_axis": "[0.60 0 1]", "direction_is_clear_of_the_k_point_error": true, "orbital_moments_μB": {"spins along [3 0 −2]": {"Sc": -0.004, "Co": 0.064}, "spins along b": {"Sc": -0.004, "Co": 0.062}}}, "ground_state": {"method": "r²SCAN", "program": "dft", "energy_above_hull_meV_per_atom": 58, "magnetic_order": "antiferromagnetic"}, "notes_on_the_results": {"notes": ["In the calculated order, spins are parallel out to 2.21 Å, and opposed in all of the Co–Co pairs at 3.72 Å and in none at 4.11 Å. The real crystal's pattern can be another.", "Spin–orbit coupling is added to the collinear state by second variation. In r²SCAN the spin moments within atomic spheres are Sc ±0.16, Co ±1.30 μB.", "The easiest direction is [3 0 −2]. Spins along b cost 0.046 meV per magnetic atom more, and along [0.60 0 1], the hardest, 0.147. The barrier between the first two is K = 0.155 MJ/m³, to within about 0.010 from the k-points and how they are summed.", "In meV per magnetic atom, the energy along b less that along [3 0 −2] is made of +0.047 from spin–orbit coupling in second variation with smearing, +0.002 from removing the smearing and −0.002 from the dipolar fields between the atoms (without a sample's shape). Half the change in each element's spin–orbit energy is Sc −0.005, Co +0.027, Ga +0.024. That splits what two elements cause together equally between them, and would add up to the first part if second order were exact.", "Orbital moments are means over a site's atoms, projected on orthogonalised (Löwdin) atomic orbitals, in second variation, and positive where parallel to the atom's spin.", "The dipolar part is summed over the spin density of the run without spin–orbit coupling. It leaves out each atom's field on itself, taking an atom to be all the points that lie nearest to it. With touching spheres as the atoms, it would be −0.005 meV per magnetic atom, in place of −0.002.", "In its projected form, r²SCAN sees the spin density only along the direction that is being tested, so a tilt of the spins away from that direction has no exchange field.", "The finest k-mesh has 1,800 points. The directions' energies are summed on it by tetrahedra, which have no smearing but converge more slowly with the k-mesh. The density, the spin and orbital moments and the elements' shares have a Gaussian smearing of 0.1 eV. The PAW data and the cutoff, of 561 eV, are the defaults of the DFT code.", "The remaining notes are on the crystal's structure and ground state.", "Another structure of this formula, one built by analogy with a form of YCoGa, in space group Pnma, lies 22 meV per atom below the crystal.", "Against the structure on which the magnetic orders were first compared, the lowest one's relaxation strains the crystal by up to 3.3% and shifts atoms by up to 0.09 Å."]}, "run_times": {"this_property": ["r²SCAN single point (12 atoms, 225 k-points, spin-polarised): 40 s on 8 vCPUs (Intel Xeon).", "NumPy and SciPy, dipolar sum over the spin density: 5 s on 8 vCPUs (Intel Xeon).", "r²SCAN single point with force-theorem magnetic anisotropy, continued from the converged state (12 atoms, 225 k-points, 1,800-point k-mesh for the non-self-consistent bands, spin-polarised): 6.4 min on 8 vCPUs (Intel Xeon).", "Together these used 57 vCPU-minutes."]}}